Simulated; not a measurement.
{"material": "amorphous Ta₀.₇Lu₀.₃O₂.₂ on GaN", "family": "amorphous insulators on GaN and silicon carbide", "design": {"channel": "GaN", "host": "Ta", "guest": "Lu", "share": 0.3, "nitrogen": 0}, "what": "one cell of amorphous Ta₀.₇Lu₀.₃O₂.₂", "formula": "Lu9Ta21O66", "method": "Quenched from the melt with the learned potential PET-MAD, which also gave the vibrations, and relaxed with its cell in r²SCAN (our DFT code). The gap with vibrations is from one snapshot, so its difference from the gap at rest is noisy. A gap is at Γ. It passes over one filled level for every 20 anions, and up to as many empty ones that are spread over fewer than ten atoms. The optical permittivity is from r²SCAN in VASP.", "check_against_measurements": {"summary": "Barriers for holes were compared with 18 photoemission values from three groups, mostly of simple oxides on GaN. A change of insulator within one group's values was 0.63 eV off, against 1.03 eV for predicting no change, but among the metal oxides alone it was hardly better than predicting no change. Barriers for electrons failed the same check (1.6 eV off, no better than no change), and oxynitrides, the interface's own dipole and the other properties are unchecked.", "properties": {"barrier for holes": {"bar": "missed, with an error in a change of 0.63 eV, where 0.5 was allowed and predicting no change gives 1.03", "least_change_taken_as_resolved": "0.65 eV"}}, "failed": {"barrier for electrons": "an error in a change of 1.63 eV, against a bar of 0.50 and 1.60 for predicting no change"}}, "known_limit": "Against 12 measured cases on GaN and SiC, ten of this method's conduction edges were within about 0.8 eV, as often high as low. MgO's was about 3 eV too low, and that of an oxide of Al and Ti 1.5 eV too high. So a change in the barrier for electrons between insulators was no better than predicting none.", "caveats": ["By our own rule, a cell is partly crystallised if its cations' strongest Bragg peak is over half a perfect crystal's. Glassy ones have 0.15 to 0.4 of it, and some lie between.", "The hybrid's gaps of these glasses can miss those of real films by about 2 eV either way. Silica's is 9.9 eV against a measured 8.9 (Afanas'ev and Stesmans, 2000), and MgO's barriers on GaN are 2.3 eV for holes and 0.1 for electrons, against a measured 1.2 and 2.8 (Supardan and colleagues, 2019)."], "quench_ps": 14.4, "partly_crystallised": false, "density_g_cm3": 7.744, "optical_permittivity_zz": 3.973, "gap_ev": {"r2scan": 3.865, "hse06": 4.957, "dielectric_dependent_pbe0": 5.739, "dielectric_dependent_pbe0_with_vibrations": 5.677}, "cations": {"Lu": {"anions_around": 6.333, "median_bond_angstrom": 2.242}, "Ta": {"anions_around": 5.714, "median_bond_angstrom": 1.962}}, "largest_force_left_ev_angstrom": 0.024, "structure_from_learned_potential": {"lattice_angstrom": [[11.142, 0.0, 0.0], [0.0, 11.142, 0.0], [0.0, 0.0, 11.142]], "sites_fractional": [["Ta", 0.7193, 0.7925, 0.2304], ["Lu", 0.8299, 0.5144, 0.2283], ["O", 0.4435, 0.9093, 0.9165], ["Lu", 0.4337, 0.3865, 0.3866], ["O", 0.0196, 0.6681, 0.6458], ["O", 0.4422, 0.5788, 0.7333], ["O", 0.6455, 0.0121, 0.8344], ["Ta", 0.1243, 0.8144, 0.9898], ["O", 0.7588, 0.2979, 0.8309], ["O", 0.1789, 0.2591, 0.3993], ["O", 0.3299, 0.0882, 0.6403], ["O", 0.2343, 0.6427, 0.7862], ["Ta", 0.6195, 0.8532, 0.9032], ["O", 0.1521, 0.172, 0.7736], ["O", 0.4599, 0.4015, 0.9155], ["O", 0.8677, 0.8988, 0.24], ["O", 0.7925, 0.6801, 0.3348], ["O", 0.6848, 0.1707, 0.4745], ["O", 0.2456, 0.3557, 0.0627], ["O", 0.6653, 0.9005, 0.3527], ["Lu", 0.505, 0.1422, 0.5579], ["O", 0.7855, 0.6717, 0.102], ["Ta", 0.1913, 0.2867, 0.8894], ["O", 0.0398, 0.2419, 0.9731], ["Ta", 0.0218, 0.9608, 0.2121], ["O", 0.2923, 0.7702, 0.4727], ["Ta", 0.0486, 0.2057, 0.3119], ["O", 0.6417, 0.8735, 0.0699], ["O", 0.7653, 0.6065, 0.6371], ["O", 0.8222, 0.361, 0.6002], ["Lu", 0.2023, 0.2707, 0.597], ["Ta", 0.7539, 0.3346, 0.4255], ["Ta", 0.2921, 0.9234, 0.5575], ["Ta", 0.6527, 0.1757, 0.8851], ["O", 0.5701, 0.7735, 0.7405], ["O", 0.418, 0.9467, 0.2424], ["O", 0.5615, 0.216, 0.0132], ["Ta", 0.5971, 0.6317, 0.6508], ["O", 0.958, 0.1181, 0.1615], ["O", 0.4624, 0.9497, 0.5165], ["O", 0.4247, 0.1858, 0.3887], ["Ta", 0.089, 0.5596, 0.746], ["Ta", 0.7846, 0.4394, 0.7383], ["Ta", 0.3322, 0.0813, 0.2878], ["O", 0.282, 0.3695, 0.7649], ["O", 0.9372, 0.5115, 0.061], ["O", 0.6067, 0.4086, 0.4546], ["Ta", 0.0981, 0.4534, 0.0919], ["O", 0.1612, 0.5726, 0.1833], ["O", 0.0163, 0.7034, 0.9232], ["O", 0.1332, 0.8371, 0.1623], ["O", 0.063, 0.6812, 0.3848], ["O", 0.0332, 0.1731, 0.5743], ["Ta", 0.4537, 0.3881, 0.7463], ["Ta", 0.8439, 0.6328, 0.9462], ["O", 0.2825, 0.7442, 0.9827], ["O", 0.9241, 0.5168, 0.8087], ["O", 0.7825, 0.1303, 0.996], ["O", 0.5358, 0.2254, 0.7565], ["O", 0.2442, 0.0079, 0.4206], ["O", 0.4069, 0.327, 0.5834], ["Lu", 0.8068, 0.0335, 0.4098], ["O", 0.3412, 0.7227, 0.2511], ["Ta", 0.2235, 0.6505, 0.3467], ["Ta", 0.3805, 0.7242, 0.8259], ["O", 0.7341, 0.3607, 0.2593], ["O", 0.3402, 0.8497, 0.7194], ["O", 0.1674, 0.9392, 0.8947], ["O", 0.611, 0.4521, 0.6926], ["O", 0.2906, 0.5139, 0.4082], ["O", 0.4597, 0.4057, 0.1941], ["O", 0.876, 0.4693, 0.4079], ["O", 0.1065, 0.4366, 0.6397], ["O", 0.5673, 0.7208, 0.2292], ["O", 0.3259, 0.1922, 0.9307], ["Ta", 0.9428, 0.1031, 0.9809], ["Lu", 0.9113, 0.636, 0.4893], ["Lu", 0.3162, 0.031, 0.8246], ["O", 0.984, 0.9395, 0.03], ["O", 0.894, 0.2176, 0.3798], ["O", 0.0364, 0.348, 0.2114], ["O", 0.1665, 0.0893, 0.2173], ["O", 0.721, 0.5402, 0.8867], ["O", 0.7757, 0.7787, 0.8847], ["O", 0.1329, 0.9371, 0.6352], ["Ta", 0.4197, 0.3128, 0.0667], ["Lu", 0.437, 0.8007, 0.1042], ["O", 0.1214, 0.4574, 0.9128], ["Lu", 0.4812, 0.8063, 0.385], ["O", 0.0105, 0.0263, 0.3684], ["Ta", 0.0002, 0.038, 0.6562], ["O", 0.8722, 0.9715, 0.5744], ["O", 0.5129, 0.7045, 0.9464], ["O", 0.5458, 0.6673, 0.5031], ["O", 0.38, 0.1744, 0.1556], ["O", 0.9374, 0.061, 0.8158]]}, "structure_after_r2scan": {"lattice_angstrom": [[11.305, -0.147, -0.17], [-0.147, 10.79, -0.276], [-0.17, -0.276, 11.317]], "sites_fractional": [["Ta", 0.7184, 0.7853, 0.2315], ["Lu", 0.8537, 0.5104, 0.2343], ["O", 0.4372, 0.9012, 0.9135], ["Lu", 0.4306, 0.4006, 0.3942], ["O", 0.0172, 0.673, 0.6548], ["O", 0.4407, 0.5818, 0.7308], ["O", 0.6347, 0.0116, 0.8478], ["Ta", 0.1318, 0.8115, 0.9915], ["O", 0.7592, 0.291, 0.8182], ["O", 0.1673, 0.2691, 0.41], ["O", 0.3329, 0.0972, 0.6389], ["O", 0.2305, 0.646, 0.7857], ["Ta", 0.6225, 0.8462, 0.9103], ["O", 0.15, 0.1583, 0.7775], ["O", 0.4465, 0.412, 0.922], ["O", 0.8636, 0.9005, 0.2295], ["O", 0.7965, 0.6818, 0.3364], ["O", 0.687, 0.1675, 0.4703], ["O", 0.2453, 0.357, 0.064], ["O", 0.6692, 0.8979, 0.356], ["Lu", 0.5087, 0.1564, 0.5537], ["O", 0.7927, 0.6649, 0.1085], ["Ta", 0.1964, 0.2852, 0.8889], ["O", 0.0454, 0.2454, 0.9765], ["Ta", 0.0175, 0.9619, 0.2063], ["O", 0.2937, 0.7716, 0.4623], ["Ta", 0.0431, 0.2148, 0.3119], ["O", 0.638, 0.8696, 0.0771], ["O", 0.7599, 0.6069, 0.6366], ["O", 0.8185, 0.3554, 0.5968], ["Lu", 0.1998, 0.2632, 0.5996], ["Ta", 0.7534, 0.3375, 0.423], ["Ta", 0.2978, 0.9293, 0.5507], ["Ta", 0.6508, 0.1825, 0.8893], ["O", 0.5848, 0.7761, 0.74], ["O", 0.4164, 0.9451, 0.2415], ["O", 0.5681, 0.2379, 0.0171], ["Ta", 0.5941, 0.6303, 0.6453], ["O", 0.9593, 0.1223, 0.1578], ["O", 0.4656, 0.9573, 0.5132], ["O", 0.4195, 0.1961, 0.3871], ["Ta", 0.0818, 0.5604, 0.751], ["Ta", 0.7795, 0.4375, 0.7323], ["Ta", 0.3296, 0.0829, 0.2824], ["O", 0.2806, 0.3612, 0.7643], ["O", 0.9356, 0.5013, 0.0516], ["O", 0.6076, 0.4064, 0.4568], ["Ta", 0.0926, 0.4451, 0.0839], ["O", 0.1507, 0.579, 0.1726], ["O", 0.0193, 0.6971, 0.9229], ["O", 0.1334, 0.8395, 0.1624], ["O", 0.0594, 0.6798, 0.3822], ["O", 0.0251, 0.1631, 0.5838], ["Ta", 0.4498, 0.3944, 0.7547], ["Ta", 0.8462, 0.6284, 0.952], ["O", 0.2851, 0.7373, 0.9869], ["O", 0.9197, 0.5149, 0.8078], ["O", 0.7874, 0.1409, 0.9914], ["O", 0.5313, 0.2298, 0.7624], ["O", 0.2483, 0.0115, 0.4165], ["O", 0.4041, 0.3379, 0.5862], ["Lu", 0.8149, 0.03, 0.4159], ["O", 0.3434, 0.7142, 0.2477], ["Ta", 0.2172, 0.6519, 0.3366], ["Ta", 0.3764, 0.7308, 0.8258], ["O", 0.7392, 0.3647, 0.2598], ["O", 0.3493, 0.8468, 0.7074], ["O", 0.1776, 0.9318, 0.8945], ["O", 0.6072, 0.4513, 0.6958], ["O", 0.2769, 0.5141, 0.3977], ["O", 0.4554, 0.4128, 0.2038], ["O", 0.8753, 0.4763, 0.4203], ["O", 0.1018, 0.4304, 0.6471], ["O", 0.5667, 0.7104, 0.2273], ["O", 0.3291, 0.1917, 0.9319], ["Ta", 0.9432, 0.1036, 0.9777], ["Lu", 0.9119, 0.6554, 0.4959], ["Lu", 0.3184, 0.0276, 0.8179], ["O", 0.9926, 0.9394, 0.0241], ["O", 0.8929, 0.2207, 0.3794], ["O", 0.028, 0.3609, 0.2169], ["O", 0.1652, 0.0985, 0.2198], ["O", 0.722, 0.5346, 0.8893], ["O", 0.7783, 0.7811, 0.9002], ["O", 0.1442, 0.9349, 0.6319], ["Ta", 0.4205, 0.3161, 0.0713], ["Lu", 0.4398, 0.7907, 0.105], ["O", 0.1236, 0.4563, 0.9098], ["Lu", 0.4831, 0.8035, 0.382], ["O", 0.0111, 0.0316, 0.3626], ["Ta", 0.0066, 0.0236, 0.6611], ["O", 0.887, 0.9421, 0.5667], ["O", 0.5142, 0.6998, 0.9385], ["O", 0.5348, 0.6607, 0.4995], ["O", 0.382, 0.1723, 0.1525], ["O", 0.9385, 0.0493, 0.8158]]}, "run_times": ["r²SCAN and HSE06 on the channel's crystal in our DFT code (4 atoms): 11 s on 16 vCPUs (Intel Xeon).", "melt, quench and vibrations of the glass with PET-MAD, 6 runs (96 atoms): 981 to 3,598 s each on 4 vCPUs (AMD EPYC, Intel Xeon).", "r²SCAN relaxation of the glass in our DFT code, 6 runs (96 atoms): 207 to 634 s each on 16 vCPUs (AMD EPYC, Intel Xeon).", "levels of the glass in our DFT code, once with HSE06 and twice with dielectric-dependent PBE0, 6 runs (96 atoms): 291 to 834 s each on 16 vCPUs (AMD EPYC, Intel Xeon).", "melt and quench of the insulator on the channel with PET-MAD, 10 runs (273 atoms): 952 to 2,759 s each on 16 vCPUs (AMD EPYC, Intel Xeon).", "r²SCAN relaxation of the stack in our DFT code, 10 runs (363 atoms): 328 to 867 s each on 16 vCPUs (Intel Xeon)."]}